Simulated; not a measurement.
{"formula": "Ag2Mn2Fe(PO4)3", "space_group": "C2", "property": "orbital make-up of the electronic states", "method": {"name": "r²SCAN+U (U = 1.7 eV on Mn and 2.5 eV on Fe), with Löwdin's projections of the states", "program": "our DFT code", "known_error": "In our tests on eleven compounds of Cr to Ni, VASP's U, which acts on other orbitals than our DFT code's, gave the d states 1 to 9 points more of the valence edge, in one made the lowest empty state another band's, and moved the d states' centre up by up to 0.4 eV and the anion's p down by up to 0.6 in the five where those were compared, while another choice of orbitals often changes a share by 10 to 60% of itself."}, "notes": ["Our DFT code projects the states on free atoms' orbitals, made orthogonal by Löwdin's method, and our own script averages over energy, so counts and shares are approximate.", "A shell's centre is the mean energy of the middle 80% of its filled states, over all its element's atoms, and its marks are the means around their 10% and 90% points. Its count includes its share of the bonds, so a formally empty shell has one too.", "What a shell has below the lowest energy that is counted, as in the 2s bands of N, O and F, is left out, so its count can be short.", "Energies are from the valence-band top, and states are counted down to −12 eV. A shell may have gaps between its marks, so its centre is a mean and needn't be a level. Weight in a distant band can pull a mark far out, and the centre too.", "The U lowers the filled states of the shell that it acts on and raises the empty ones, so these figures depend on its size.", "The shares of the highest filled and the lowest empty state are means over any states that are degenerate with them. Those within 0.3 eV can differ, since a flatter band nearby can outweigh that state.", "The rest of the states lies in shells that aren't named, such as most elements' outer s, or in no orbital, as between the atoms. Most metals' empty p shells aren't projected on, so their neighbours' counts and shares take in part of that weight.", "The remaining notes are on the crystal's structure and ground state.", "In our tests on oxides, the gap in r²SCAN with a U missed measured ones by 0.5 eV on average, and was about as often too wide as too narrow.", "r²SCAN+U can choose the wrong magnetic order, or give one to a crystal that really has none."], "structure": {"cell": {"a": 12.152, "b": 12.735, "c": 6.523, "beta": 114.39}, "sites": [["Ag", "2a", 0, 0, 0], ["Ag", "2b", 0, 0.0187, 0.5], ["Ag", "4c", -0.0011, 0.5054, 0.7532], ["Mn", "2a", 0, 0.2718, 0], ["Mn", "2b", 0, 0.7355, 0.5], ["Mn", "4c", 0.2196, 0.1583, 0.888], ["Fe", "4c", 0.2226, 0.846, 0.3822], ["P", "2a", 0, 0.7224, 0], ["P", "2b", 0, 0.2928, 0.5], ["P", "4c", 0.2348, 0.8924, 0.8736], ["P", "4c", 0.237, 0.1133, 0.3803], ["O", "4c", 0.0395, 0.225, 0.713], ["O", "4c", 0.0494, 0.7937, 0.215], ["O", "4c", 0.0957, 0.6512, 0.9798], ["O", "4c", 0.1028, 0.3668, 0.5055], ["O", "4c", 0.1303, 0.6082, 0.581], ["O", "4c", 0.1313, 0.4021, 0.078], ["O", "4c", 0.1555, 0.1597, 0.1476], ["O", "4c", 0.1699, 0.832, 0.646], ["O", "4c", 0.1686, -0.0016, 0.8463], ["O", "4c", 0.187, 0.0005, 0.3851], ["O", "4c", 0.222, 0.8316, 0.0673], ["O", "4c", 0.2256, 0.1835, 0.5641]], "relaxed_in": "r²SCAN+U (U = 1.7 eV on Mn and 2.5 eV on Fe)", "starting_structure": "a calculated one from the Materials Project"}, "values": {"filled_shells": {"Ag 4d": {"electrons_per_atom": 9.9, "centre_eV": -2.02, "lower_mark_eV": -3.7, "upper_mark_eV": -0.8}, "Mn 3d": {"electrons_per_atom": 5.2, "centre_eV": -2.47, "lower_mark_eV": -5.3, "upper_mark_eV": -0.6}, "Fe 3d": {"electrons_per_atom": 5.6, "centre_eV": -7.31, "lower_mark_eV": -9.1, "upper_mark_eV": -3.5}, "P 3p": {"electrons_per_atom": 1.0, "centre_eV": -6.67, "lower_mark_eV": -8.0, "upper_mark_eV": -3.7}, "O 2p": {"electrons_per_atom": 5.1, "centre_eV": -4.51, "lower_mark_eV": -8.0, "upper_mark_eV": -1.8}}, "shares_within_0.3_eV_of_the_valence_band_top_percent": {"O 2p": 38, "Mn 3d": 36, "Ag 4d": 20, "Fe 3d": 3, "P 3p": 1, "the rest": 3}, "shares_within_0.3_eV_of_the_conduction_band_bottom_percent": {"Fe 3d": 89, "O 2p": 9, "Ag 4d": 1, "the rest": 1}, "shares_of_the_highest_filled_state_percent": {"Mn 3d": 49, "O 2p": 41, "Ag 4d": 5, "Fe 3d": 1, "P 3p": 1, "the rest": 3}, "shares_of_the_lowest_empty_state_percent": {"Fe 3d": 91, "O 2p": 6, "P 3p": 1, "Mn 3d": 1, "the rest": 2}, "other_spins_edge_below_the_valence_band_top_eV": 0.31, "other_spins_edge_above_the_conduction_band_bottom_eV": 1.4, "top_and_bottom_have_opposite_spins": false}, "ground_state": {"method": "r²SCAN+U", "program": "our DFT code", "energy_above_hull_meV_per_atom": 0, "magnetic_order": "ferrimagnetic"}, "run_times": {"this_property": ["Our DFT code, r²SCAN+U single point with density of states (40 atoms, 80 k-points, 490-point k-mesh for the density of states, spin-polarised): 17 min on 16 vCPUs (Intel Xeon)."]}}